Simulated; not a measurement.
{"formula": "Ti3MoIr2", "space_group": "Cmmm", "property": "plasma frequency and Fermi velocity", "method": {"name": "r²SCAN", "program": "The DFT code and BoltzTraP2 26.3.1", "known_error": "In our tests on 28 metals, its plasma frequencies missed the measured ones by 13% in the median and were mostly too high, most of all in the magnets Fe and FeSn, at 1.7 and 2.6 times the measured."}, "notes": ["BoltzTraP2 interpolated the bands from 908 irreducible k-points. The sums over the Fermi surface are at 300 K, without spin–orbit coupling. The plasma frequency is Drude's, unscreened. All electrons are taken to have one mean free path λ, which isn't calculated. Correlations that make electrons heavier are left out."], "values": {"plasma_frequency_eV": 3.43, "rms_fermi_velocity_1e5_m_per_s": 4.33, "resistivity_times_mean_free_path_1e-16_ohm_m2": 19.9, "lowest_plasma_frequency_eV": 3.0, "highest_plasma_frequency_eV": 3.84, "resistivity_times_mean_free_path_along_best_axis_1e-16_ohm_m2": 15.0, "resistivity_times_mean_free_path_along_worst_axis_1e-16_ohm_m2": 29.8}, "structure": {"cell": {"a": 4.401, "b": 13.165, "c": 3.099}, "sites": [["Ti", "2a", 0, 0, 0], ["Ti", "4i", 0, 0.3368, 0], ["Mo", "2c", 0.5, 0, 0.5], ["Ir", "4j", 0, 0.1683, 0.5]], "relaxed_in": "r²SCAN", "starting_structure": "a calculated one from the Alexandria database"}, "ground_state": {"method": "r²SCAN", "program": "dft", "energy_above_hull_meV_per_atom": 0, "magnetic_order": "none"}, "notes_on_the_results": {"notes": ["The plasma frequency is 3.84 eV along c, 3.41 along a and 3.00 along b, with a root mean square of 3.43. On their own k-mesh, these sums have 0.36 states per eV and atom at the Fermi level.", "The resistivity times λ is 15.0 × 10⁻¹⁶ Ω m² along c, 19.6 along a and 29.8 along b, with a harmonic mean of 19.9."]}, "run_times": {"this_property": ["r²SCAN single point with band energies, 3 runs (6 atoms, 486 k-points): from 16 s (bands at 152 k-points) to 22 s (bands at 320 k-points) on 4 vCPUs (AMD EPYC), summing to 54 s.", "r²SCAN single point with band energies, 2 runs (6 atoms, 486 k-points): 12 s (bands at 375 k-points) and 14 s (bands at 908 k-points) on 16 vCPUs (AMD EPYC).", "BoltzTraP2, band interpolation and Boltzmann transport, 3 runs (6 atoms): from 5 s (6 bands, 152 irreducible k-points) to 11 s (7 bands, 908 irreducible k-points) on 4 vCPUs (AMD EPYC), summing to 22 s.", "Together these used 12 vCPU-minutes."]}}